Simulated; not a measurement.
{"formula": "KIrV2O8", "space_group": "C2/m", "property": "orbital make-up of the electronic states", "method": {"name": "r²SCAN, with Löwdin's projections of the states", "program": "our DFT code", "known_error": "In our tests on 61 crystals, our DFT code and VASP agreed within 0.05 eV on a centre and 1 point on a share nine times in ten, but another choice of orbitals often changes a share by 10 to 60% of itself, and typically moves a centre by 0.1 eV, or by 0.3 for an early metal's d and 0.7 for a metal's p."}, "notes": ["Our DFT code projects the states on free atoms' orbitals, made orthogonal by Löwdin's method, and our own script averages over energy, so counts and shares are approximate.", "A shell's centre is the mean energy of the middle 80% of its filled states, over all its element's atoms, and its marks are the means around their 10% and 90% points. Its count includes its share of the bonds, so a formally empty shell has one too.", "What a shell has below the lowest energy that is counted, as in the 2s bands of N, O and F, is left out, so its count can be short.", "Energies are from the Fermi level, and states are counted down to −12 eV, or −17 for K 3p. A shell may have gaps between its marks, so its centre is a mean and needn't be a level. Weight in a distant band can pull a mark far out, and the centre too.", "Densities of states are of both spins, and are converged to about 5%, except beside narrow peaks and in dips. Those at the Fermi level are averaged over about 0.1 eV, so beside a steep edge they take in its tail.", "The empty d shell of K isn't projected on, though those of Ca, Sr and Ba are. So the other atoms' figures take in part of that weight, and can read up to about a fifth higher than they would beside one of those three.", "The rest of the states lies in shells that aren't named, such as most elements' outer s, or in no orbital, as between the atoms. Most metals' empty p shells aren't projected on, so their neighbours' counts and shares take in part of that weight.", "These states are calculated without spin–orbit coupling, which would split Ir 5d.", "The remaining notes are on the crystal's structure and ground state.", "Without a U, r²SCAN can turn an insulating oxide or halide with moments into a metal.", "The magnetic orders were compared without spin–orbit coupling, which is strong on Ir, and can change which is lowest.", "r²SCAN can give a metal moments that are too large, or that the real one lacks, and can choose the wrong order."], "caution": "The crystal's structure or ground state is in some doubt; see the notes after the results.", "values": {"filled_shells": {"K 3p": {"electrons_per_atom": 6.0, "centre_eV": -11.98, "lower_mark_eV": -12.0, "upper_mark_eV": -11.9}, "Ir 5d": {"electrons_per_atom": 6.2, "centre_eV": -4.72, "lower_mark_eV": -7.3, "upper_mark_eV": -0.5}, "V 3d": {"electrons_per_atom": 3.0, "centre_eV": -4.03, "lower_mark_eV": -6.3, "upper_mark_eV": -2.1}, "O 2p": {"electrons_per_atom": 4.8, "centre_eV": -3.5, "lower_mark_eV": -6.4, "upper_mark_eV": -1.6}}, "states_at_the_fermi_level_per_eV_per_atom": 0.15, "mean_states_per_eV_per_atom_in_ranges_from_the_fermi_level": {"−1.5 to 0 eV": 0.25, "−0.3 to 0 eV": 0.15, "0 to 0.3 eV": 0.19, "0 to 1.5 eV": 0.11}, "shares_at_the_fermi_level_percent": {"Ir 5d": 48, "O 2p": 38, "V 3d": 11, "the rest": 3}, "states_at_the_fermi_level_per_eV_per_atom_of_its_element": {"Ir 5d": 0.9, "V 3d": 0.1, "O 2p": 0.088}}, "structure": {"cell": {"a": 8.755, "b": 5.616, "c": 7.655, "beta": 93.62}, "sites": [["K", "2a", 0, 0, 0], ["Ir", "2c", 0, 0, 0.5], ["V", "4i", 0.369, 0, 0.7045], ["O", "4i", 0.2195, 0, 0.5494], ["O", "4i", 0.3128, 0, 0.9011], ["O", "8j", 0.0214, 0.2387, 0.3231]], "relaxed_in": "r²SCAN", "starting_structure": "a calculated one from the Alexandria database"}, "ground_state": {"method": "r²SCAN", "program": "our DFT code", "energy_above_hull_meV_per_atom": 47, "magnetic_order": "ferromagnetic", "kind_of_order_is_decided_in_this_method": false}, "notes_on_the_results": {"notes": ["Within 1.5 eV of the Fermi level the density of states, per eV and atom and averaged over about 0.1 eV, is highest (0.43) at −0.75 eV. It stays above half of that from −0.97 to −0.28 eV. Within 1.5 eV of the Fermi level it is lowest (0.000) at +1.35 eV.", "The remaining notes are on the crystal's structure and ground state.", "The magnetic order is undecided, since the lowest states are too close to rank with confidence."]}, "run_times": {"this_property": ["Our DFT code, r²SCAN single point with density of states (12 atoms, 320 k-points, 1,764-point k-mesh for the density of states, spin-polarised): 2.1 min on 16 vCPUs (Intel Xeon)."]}}